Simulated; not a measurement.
{"formula": "Au2Zn", "space_group": "P6_3/mmc", "property": "Bader charges", "method": {"name": "r²SCAN, with Bader's analysis of the density", "program": "our DFT code", "known_error": "In our tests on over 100 crystals, our DFT code's and VASP's mean charges of an element differed by 0.01 e in the median, and by about 0.3 e at most, in perchlorates, where our DFT code's match a calculation with all the electrons."}, "notes": ["Sites are numbered by element in the order of the structure's list, and are given only where an element's atoms differ by 0.05 e or more.", "A Bader charge is not an oxidation state: in a salt it's usually smaller, and in an alloy it also counts how the atoms share the space.", "Our own script averages the atoms' charges, and gives any maximum of the density on a bond between two like atoms of a non-metal or metalloid to those atoms.", "Electrons between the atoms, as in an electride, count as an atom's unless the density has a maximum there.", "The values leave out spin–orbit coupling."], "caution": "The crystal's structure or ground state is in some doubt; see the notes after the results.", "values": {"mean_charges_e": {"Au": -0.34, "Zn": 0.68}, "charges_of_unlike_sites_e": {"Au1": -0.23, "Au2": -0.45}, "mean_basin_volumes_Å3": {"Au": 19.0, "Zn": 11.2}}, "structure": {"cell": {"a": 4.484, "c": 5.647}, "sites": [["Au", "2a", 0, 0, 0], ["Au", "2c", "1/3", "2/3", 0.25], ["Zn", "2d", "1/3", "2/3", 0.75]], "relaxed_in": "r²SCAN", "starting_structure": "a calculated one from the Open Quantum Materials Database"}, "ground_state": {"method": "r²SCAN", "program": "our DFT code", "energy_above_hull_meV_per_atom": 14, "magnetic_order": "none"}, "notes_on_the_results": {"notes": ["The remaining notes are on the crystal's structure and ground state.", "Another structure of this formula, one built by analogy with a form of MgAu₂, in space group Immm, lies 9 meV per atom below the crystal."]}, "run_times": {"this_property": ["Our DFT code, r²SCAN single point with Bader charges (6 atoms, 1,089 k-points): 13 s on 4 vCPUs (Intel Xeon)."]}}